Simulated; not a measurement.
{"formula": "NdCo2B2", "space_group": "I4/mmm", "property": "surface energy and work function", "of": {"face": "(1 0 1)", "termination": "B, with Co at 0.29 Å beneath it as cut"}, "method": {"name": "r²SCAN on a slab", "program": "our DFT code", "known_error": "In our r²SCAN tests, work functions were 0.2 eV too low on average and up to 0.7 (37 faces of 16 crystals), and five elements' mean surface energies within 21% of measurement; compounds' are untested."}, "notes": ["The slab has no spin, so any moment that Co would take up at the face is left out.", "The surface stress is rough: in our test on one face of a metal, it went from 0.8 to 1.9 N/m with the mesh and the thickness.", "The slab is bare and stoichiometric. A learned potential (PET-OMat) chose its cut and starting positions, from which r²SCAN relaxed it. A reconstruction may have been missed, and no other thickness was tried.", "The remaining notes are on the crystal's structure and ground state.", "Nd is calculated as trivalent, with its 4f electrons held in the core, so their moment and levels are left out. Its PAW file is pslibrary's, regenerated with an added f projector that was set by agreement with VASP."], "caution": "Some of these results are doubtful; see the notes after them.", "structure": {"cell": {"a": 3.564, "c": 9.954}, "sites": [["Nd", "2a", 0, 0, 0], ["Co", "4d", 0, 0.5, 0.25], ["B", "4e", 0, 0, 0.3352]], "relaxed_in": "r²SCAN", "starting_structure": "a calculated one from the Materials Project", "slab": {"atoms": 25, "thickness_A": 16.8, "surface_cell": {"a": 3.56, "b": 5.58, "gamma": 108.6}}}, "values": {"surface_energy_J_per_m2": 2.45, "work_function_eV": 4.64, "tensile_surface_stress_averaged_over_directions_N_per_m": 1.0, "outer_atoms_move_out_from_slab_middle_A": {"B": -0.13}}, "ground_state": {"method": "r²SCAN", "program": "our DFT code", "energy_above_hull_meV_per_atom": 0, "magnetic_order_without_4f_moments": "none"}, "notes_on_the_results": {"notes": ["Those differ slightly, which adds to the error of any difference between the runs, and can by itself fail a check.", "The cut breaks 21.2 Nd–B (3.01 Å), 10.6 Co–B (1.97 Å), 10.6 Co–Co (2.52 Å), 10.6 Nd–Co (3.06 Å) and 5.3 Nd–Nd (3.56 Å) bonds per nm², for the two new faces together.", "The remaining notes are on the crystal's structure and ground state.", "Learned potentials relaxed some other structures of this formula and put them higher, and DFT didn't calculate them, so one may still be lower."]}, "run_times": {"this_property": ["The learned potential PET-OMat, first guess at the structure, which DFT may not use (5 atoms): 8 s on 4 vCPUs (Intel Xeon).", "The learned potential PET-OMat, screening and relaxations of candidate slabs, 3 runs (at most 112 atoms): from 44 s (1 face) to 3.0 min (12 faces) on 16 vCPUs (AMD EPYC), summing to 4.6 min.", "Our DFT code, r²SCAN relaxation in a fixed cell, 3 runs (cell with vacuum): from 33 s (15 atoms, 121 k-points, 4 steps) to 8.4 min (30 atoms, 55 k-points, 5 steps) on 4 vCPUs, summing to 12 min.", "Our DFT code, r²SCAN relaxation in a fixed cell (25 atoms, 121 k-points, cell with vacuum, 6 steps): 43 s on 16 vCPUs (AMD EPYC).", "Our DFT code, r²SCAN single point, 6 runs: from 20 s (5 atoms, 3,584 k-points) to 5.4 min (30 atoms, 128 k-points, cell with vacuum) on 4 vCPUs, summing to 9.8 min.", "Our DFT code, r²SCAN single point (25 atoms, 256 k-points, cell with vacuum): 52 s on 16 vCPUs (AMD EPYC).", "Our DFT code, r²SCAN single point (30 atoms, 121 k-points, cell with vacuum): 3.9 min on 4 vCPUs (Intel Xeon 6975P-C).", "Together these used 3.4 vCPU-hours.", "These runs were for 4 cuts of its faces together."]}}